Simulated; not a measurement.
{"formula": "AlTe", "space_group": "P-6m2", "property": "band gap under pressure", "method": {"name": "r²SCAN+rVV10, from cells of slightly less and more volume with the shape and atoms relaxed, at 0 K", "program": "dft", "known_error": "In our tests of r²SCAN on nine mostly stiff crystals without moments, the gap's dE/d ln V was on average 1.0 eV from the measured one and its dE/dP 7 meV per GPa, though a soft crystal's error per GPa can be many times that."}, "notes": ["Its molecules, chains or layers are only weakly bound to one another, so the modulus, and any slope per GPa, is rough.", "The slopes leave out spin–orbit coupling, which can change them.", "The remaining notes are on the crystal's structure and ground state.", "Without spin–orbit coupling, a narrow gap in r²SCAN+rVV10 of a compound of Sb, Te, Hg or Tl can be too wide as well as too narrow."], "caution": "Some of these results are doubtful; see the notes after them.", "structure": {"cell": {"a": 4.082, "c": 17.347}, "sites": [["Al", "2g", 0, 0, 0.0739], ["Al", "2h", "1/3", "2/3", 0.4261], ["Te", "2g", 0, 0, 0.3532], ["Te", "2i", "2/3", "1/3", 0.1469]], "relaxed_in": "r²SCAN+rVV10", "starting_structure": "a calculated one from the Alexandria database"}, "values": {"gap_slope_with_pressure_meV_per_GPa": -208, "gap_slope_with_log_volume_eV": 4.55, "least_direct_gap_slope_with_log_volume_eV": 0.01, "hydrostatic_bulk_modulus_GPa": 21.9}, "ground_state": {"method": "r²SCAN+rVV10", "program": "dft", "energy_above_hull_meV_per_atom": 2, "band_gap_eV": 1.16, "band_gap_with_spin_orbit_eV": 1.09, "magnetic_order": "none"}, "notes_on_the_results": {"notes": ["With 2% less and more volume (steps of 0.02 in ln V), and the shape and atoms relaxed, the pressure changes by +0.49 and −0.39 GPa, which is a bulk modulus of 21.9 GPa. Each 1% of volume changes a by 0.16% and c by 0.67%.", "The r²SCAN+rVV10 gap changes by −95 meV when squeezed and by +87 meV when stretched, so dE/d ln V is 4.55 eV and dE/dP is −208.2 meV per GPa.", "The least direct gap changes by −2 meV when squeezed and by −1 meV when stretched, so its dE/d ln V is 0.01 eV and its dE/dP is −0.6 meV per GPa. The two sides differ, so that slope is rough.", "A slope of under 1 eV in the volume is within the method's error, so even its sign is unsure."]}, "run_times": {"this_property": ["r²SCAN+rVV10 relaxation in a fixed cell, 7 runs (8 atoms, 243 k-points): from 7 s (1 step) to 27 s (4 steps) on 16 vCPUs (Intel Xeon), summing to 96 s.", "r²SCAN+rVV10 single point with band energies, 3 runs (8 atoms, 72 k-points, bands at 28 k-points): 26 to 28 s each on 4 vCPUs (Intel Xeon), summing to 81 s.", "Together these used 31 vCPU-minutes."]}}